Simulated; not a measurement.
{"formula": "MgAg2Bi", "space_group": "P4/mmm", "property": "Bader charges", "method": {"name": "r²SCAN, with Bader's analysis of the density", "program": "our DFT code", "known_error": "In our tests on over 100 crystals, our DFT code's and VASP's mean charges of an element differed by 0.01 e in the median, and by about 0.3 e at most, in perchlorates, where our DFT code's match a calculation with all the electrons."}, "notes": ["A Bader charge is not an oxidation state: in a salt it's usually smaller, and in an alloy it also counts how the atoms share the space.", "Our own script averages the atoms' charges, and gives any maximum of the density on a bond between two like atoms of a non-metal or metalloid to those atoms.", "Electrons between the atoms, as in an electride, count as an atom's unless the density has a maximum there.", "The values leave out spin–orbit coupling."], "values": {"mean_charges_e": {"Mg": 1.57, "Ag": -0.67, "Bi": -0.22}, "mean_basin_volumes_Å3": {"Mg": 6.6, "Ag": 24.7, "Bi": 29.1}}, "structure": {"cell": {"a": 3.619, "c": 6.509}, "sites": [["Mg", "1a", 0, 0, 0], ["Ag", "2h", 0.5, 0.5, 0.2135], ["Bi", "1b", 0, 0, 0.5]], "relaxed_in": "r²SCAN", "starting_structure": "a calculated one from the Alexandria database"}, "ground_state": {"method": "r²SCAN", "program": "our DFT code", "energy_above_hull_meV_per_atom": 110, "magnetic_order": "none"}, "run_times": {"this_property": ["Our DFT code, r²SCAN single point with Bader charges (4 atoms, 2,268 k-points): 15 s on 4 vCPUs (AMD EPYC)."]}}